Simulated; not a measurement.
{"property": "core-level binding energies and their shifts (XPS)", "surface": "bare Pt(111)", "species": "Mo(CO)6 (hexacarbonylmolybdenum), adsorbed whole. 3 of its C are each bonded to 1 Pt of the surface.", "structure_from": "r²SCAN+rVV10 in our DFT code relaxed it, after a search with a learned potential. It's the lowest structure found in which the adsorbate stays whole, but the search also met a lower product of a reaction. In that functional it lies at -2.95 eV from the clean slab and the free adsorbate.", "series": ["Core levels after adsorption of compounds of Mo on bare Pt(111), changing the ligands", "Core levels after adsorption of Mo(CO)6 on the close-packed faces of bare metals, changing the metal"], "slab": "The slab was cut from the bulk crystal, with 4 atomic layers. The lowest 2 are held at the bulk's places. Here its cell has 64 Pt, Mo, 6 C and 6 O in all, on 1.07 nm², which makes 0.94 of the added species per nm².", "definition": "A binding energy is the energy that takes one electron out of that atom's core shell, with the other electrons relaxed and the nuclei held, as in the main line of an X-ray photoelectron spectrum (XPS). It counts from the Fermi level. For a shift from a gas, the clean face's work function is added. A shift is this line less the other, so that a positive one is a higher binding energy. Its initial-state part is the change in the depth of the shell's Kohn–Sham level without a hole, and its final-state part is the rest, which is negative where the hole is better screened. Satellites, multiplets and vibrations are left out.", "method": "Plane-wave PAW DFT in VASP 6.6.1, in r²SCAN, RPBE and PBEsol, all on that one structure, with a cutoff of 450 eV, real-space projectors, Gaussian smearing of 0.15 eV, a Γ-centred 3×3 mesh, and the Coulomb kernel cut off across the vacuum. The PAW files are Pt, Mo_sv, C and O. Each energy is the difference of two self-consistent total energies, with and without the hole (ΔSCF). The hole is spherical and has no spin, and the rest of the core is frozen. The runs have no spin. The electron goes to the Fermi level. Our own classical correction, for a charge and its mirror image with the calculated dipole, takes out the repulsion of the hole's periodic images. Charges are Bader's, from critic2, and count the hole's own. They're only a rough guide to a shift, since a hole makes its atom's basin swell, and the border between two atoms of one element moves easily. So a species' gain of Bader electrons overstates what the hole draws from the slab, most of all where its atom is bonded to the surface. A bond here is a distance within about 0.4 Å of the sum of two covalent radii.", "scale": "The calculation gives only differences, so each functional is made to match one measured line of each element, which no shift depends on: Mo 3d5/2 at 227.9 eV from the Fermi level in molybdenum (as given by the X-Ray Data Booklet); C 1s at 290.84 eV in CH4 gas (as given by Wang and Chong, 2025); O 1s at 539.9 eV in H2O gas (as given by Ozaki et al., 2016); Pt 4f7/2 at 71.07 eV from the Fermi level in platinum (as given by NIST Technical Note 1289).", "known_errors": "Our lab check was on faces of metals, clean and with atoms or small molecules. r²SCAN missed 19 measured shifts of the substrate's own top atoms by 0.07 eV on average, or 20% of their mean size (RPBE by 0.06 eV and PBEsol by 0.06 eV), and by 0.1 at most, and had the right sign in 15 of the 15 of 0.2 eV or more. It missed 34 binding energies by 0.20 eV on average, or 0.05% (RPBE by 0.26 eV and PBEsol by 0.27 eV), and by 0.7 at most. In a change of those from one species or surface to another it missed by 0.29 eV, or 23% of the changes' mean size. That met our own marks. It had no case like this one, with such a species on this sort of substrate, so these values' errors may be larger. A transition metal's own line in a compound is less sure: r²SCAN missed 6 measured shifts of Ti, Cr, Fe and Co between gases by 0.45 eV on average, or 18% (HSE06 by 0.30 eV). The scale of Mo is set in a metallic crystal, and carries over to other materials less well. On such scales r²SCAN's binding energies of gases were off from measurements by -0.1 to +0.1 eV for Sn, -1.2 to -0.3 eV for Ti, -1.1 to -0.3 eV for Cr, +0.3 to +0.4 eV for Fe and +0.2 to +0.9 eV for Co (at most 0.3%), and no other element was tested. A distance between such a line and another element's has that error too, and shifts between like compounds should be surer. On the molecules by which we chose the PAW files, r²SCAN's shifts differed on average from those of all-electron PySCF, whose whole core relaxes, by 0.17 eV for Mo (3%; 4 molecules; 0.04 eV in the final-state part alone), 0.05 eV for C (1%; 10 molecules; 0.03 eV in the final-state part alone), 0.03 eV for O (2%; 8 molecules; 0.05 eV in the final-state part alone) and 0.03 eV for Pt (2%; 3 molecules; 0.05 eV in the final-state part alone). In tests on Al, Cu or Ru, a line moved by 0.02 eV on average and 0.07 at most with the holes twice as far apart, at the same coverage (6 holes, in PBEsol); by 0.01 eV on average and 0.02 at most with a finer k-mesh (6 holes, in PBEsol); by 0.04 eV on average and 0.14 at most with a cutoff of 600 eV and exact projectors (6 holes, in r²SCAN). At the top of a tall species the holes' distance moved one by 0.11 eV. No thicker slab of a metal was tested. No shift of a surface species from a free molecule was checked against measurements, and such a one also has the error of the face's vacuum level. The lines are for this coverage, and include the field of the species in the other cells. In three PBEsol tests outside metals, a quarter of the coverage moved a line by 0.14 to 0.37 eV, or 14 to 27% of the species' change to the vacuum level. A line also depends on its structure: bonds 0.02 Å shorter moved one molecule's Hf 4f by 0.22 eV.", "substrate": {"about": "Its own lines are of a hole in a supercell of 64 atoms of the bulk crystal, at the slab's calculated lattice. The scales' crystals have lattices of their own, so even a pure metal's line can differ a little from the one that sets its scale.", "binding_energy_eV": {"Pt 4f7/2": {"r²SCAN": 71.06, "RPBE": 71.06, "PBEsol": 71.06}}, "clean_face's_work_function_eV": {"r²SCAN": 5.79, "RPBE": 5.53, "PBEsol": 5.84}, "work_function_with_the_species_in_r²SCAN_eV": 5.72}, "lines": [{"line": "Mo 3d5/2", "atom": "Mo1", "which_is": "Mo in Mo(CO)6, bonded to 6 C", "atoms_like_it_with_itself": 1, "bond_lengths_ang": {"C": [2.0, 2.01, 2.01, 2.29, 2.3, 2.3]}, "height_over_the_clean_face's_outermost_heavy_atom_ang": 2.5, "binding_energy_eV": {"r²SCAN": 227.84, "RPBE": 227.86, "PBEsol": 227.82}, "shifts": [{"from": "free Mo(CO)6's Mo bonded to 6 C", "eV": {"r²SCAN": -1.22, "RPBE": -1.32, "PBEsol": -1.14}, "initial-state_part_in_r²SCAN_eV": 1.32, "final-state_part_in_r²SCAN_eV": -2.54}], "in_r²SCAN": {"bader_charge_without_and_with_the_hole_e": [1.34, 1.0], "species'_gain_of_bader_electrons_with_the_hole": 0.97, "correction_for_the_hole's_images_already_included_eV": -0.01}}, {"line": "C 1s", "atom": "C2", "which_is": "C in Mo(CO)6, bonded to O and Mo, and to Pt of the surface", "atoms_like_it_with_itself": 3, "bond_lengths_ang": {"O": [1.17], "Mo": [2.3], "surface Pt": [1.94]}, "height_over_the_clean_face's_outermost_heavy_atom_ang": 2.1, "binding_energy_eV": {"r²SCAN": 285.95, "RPBE": 285.84, "PBEsol": 286.04}, "shifts": [{"from": "free Mo(CO)6's C bonded to O and Mo", "eV": {"r²SCAN": -1.67, "RPBE": -1.69, "PBEsol": -1.52}, "initial-state_part_in_r²SCAN_eV": 1.03, "final-state_part_in_r²SCAN_eV": -2.7}], "in_r²SCAN": {"bader_charge_without_and_with_the_hole_e": [0.9, 0.23], "species'_gain_of_bader_electrons_with_the_hole": 1.06, "correction_for_the_hole's_images_already_included_eV": 0.0}}, {"line": "O 1s", "atom": "O3", "which_is": "O in Mo(CO)6, bonded to C", "atoms_like_it_with_itself": 3, "bond_lengths_ang": {"C": [1.17]}, "height_over_the_clean_face's_outermost_heavy_atom_ang": 2.7, "binding_energy_eV": {"r²SCAN": 531.31, "RPBE": 531.28, "PBEsol": 531.37}, "shifts": [{"from": "free Mo(CO)6's O bonded to C", "eV": {"r²SCAN": -2.69, "RPBE": -2.75, "PBEsol": -2.59}, "initial-state_part_in_r²SCAN_eV": -0.18, "final-state_part_in_r²SCAN_eV": -2.51}], "in_r²SCAN": {"bader_charge_without_and_with_the_hole_e": [-1.13, -0.73], "species'_gain_of_bader_electrons_with_the_hole": 0.86, "correction_for_the_hole's_images_already_included_eV": -0.01}}, {"line": "O 1s", "atom": "O4", "which_is": "O in Mo(CO)6, bonded to C", "atoms_like_it_with_itself": 3, "bond_lengths_ang": {"C": [1.14]}, "height_over_the_clean_face's_outermost_heavy_atom_ang": 4.5, "doubt": "The hole draws much of an electron from the slab, although it lies over 4 Å above the surface. That state may be weak in a spectrum, whose main line would then lie higher.", "binding_energy_eV": {"r²SCAN": 532.35, "RPBE": 532.3, "PBEsol": 532.36}, "shifts": [{"from": "free Mo(CO)6's O bonded to C", "eV": {"r²SCAN": -1.65, "RPBE": -1.73, "PBEsol": -1.6}, "initial-state_part_in_r²SCAN_eV": 0.53, "final-state_part_in_r²SCAN_eV": -2.18}], "in_r²SCAN": {"bader_charge_without_and_with_the_hole_e": [-1.11, -0.71], "species'_gain_of_bader_electrons_with_the_hole": 0.86, "correction_for_the_hole's_images_already_included_eV": -0.03}}, {"line": "C 1s", "atom": "C5", "which_is": "C in Mo(CO)6, bonded to O and Mo", "atoms_like_it_with_itself": 3, "bond_lengths_ang": {"O": [1.14], "Mo": [2.0]}, "height_over_the_clean_face's_outermost_heavy_atom_ang": 3.8, "binding_energy_eV": {"r²SCAN": 285.78, "RPBE": 285.62, "PBEsol": 285.82}, "shifts": [{"from": "free Mo(CO)6's C bonded to O and Mo", "eV": {"r²SCAN": -1.84, "RPBE": -1.91, "PBEsol": -1.75}, "initial-state_part_in_r²SCAN_eV": 0.66, "final-state_part_in_r²SCAN_eV": -2.5}], "in_r²SCAN": {"bader_charge_without_and_with_the_hole_e": [0.93, 0.3], "species'_gain_of_bader_electrons_with_the_hole": 0.91, "correction_for_the_hole's_images_already_included_eV": -0.01}}, {"line": "Pt 4f7/2", "atom": "Pt6", "which_is": "surface Pt bonded to 9 Pt, and to C of the species", "atoms_like_it_with_itself": 3, "bond_lengths_ang": {"Pt": "2.76 to 2.95", "species C": [1.94]}, "height_over_the_clean_face's_outermost_heavy_atom_ang": 0.2, "binding_energy_eV": {"r²SCAN": 71.82, "RPBE": 71.75, "PBEsol": 71.72}, "shifts": [{"from": "the substrate's own line", "eV": {"r²SCAN": 0.76, "RPBE": 0.68, "PBEsol": 0.66}, "initial-state_part_in_r²SCAN_eV": 0.4, "final-state_part_in_r²SCAN_eV": 0.36}], "in_r²SCAN": {"bader_charge_without_and_with_the_hole_e": [-0.03, 0.03], "correction_for_the_hole's_images_already_included_eV": 0.0}}], "agreement_of_the_functionals": {"shifts_whose_sign_they_agree_on": 6, "shifts_whose_sign_they_disagree_on": 0, "their_mean_span": "0.15 eV, or 9% of the shifts' mean size"}, "clean_face's_top_atoms'_binding_energies_in_r²SCAN_eV": ["Pt bonded to 9 Pt, 0.0 Å deep: 70.72", "Pt bonded to 12 Pt, 2.3 Å deep: 71.01"], "structure": {"about": "In Å, with z along the outward normal. The atoms with lines are numbered, and the rest of the species and the slab's nearest atoms follow.", "cell_ang": [[11.102, 0.0, 0.0], [-5.551, 9.615, 0.0], [0.0, 0.0, 22.0]], "atoms": ["Mo1 0.00 0.00 0.00", "C2 -1.95 1.12 -0.44", "O3 0.00 -3.22 0.21", "O4 2.11 -1.21 2.00", "C5 1.36 -0.78 1.25", "Pt6 -1.47 0.85 -2.31", "C -1.36 -0.79 1.25", "O -2.11 -1.23 1.99", "C -0.01 1.57 1.25", "O -0.01 2.43 2.00", "C 0.00 -2.25 -0.44", "O -2.79 1.60 0.21", "C 1.95 1.13 -0.44", "O 2.79 1.61 0.21", "Pt 0.00 -1.70 -2.31", "Pt 1.47 0.85 -2.30", "Pt -2.80 3.25 -2.58", "Pt -4.22 0.80 -2.58", "Pt 0.00 3.26 -2.53", "Pt -2.82 -1.63 -2.53", "Pt -2.73 1.58 -4.79", "Pt -1.36 -0.79 -4.71", "Pt 0.00 1.57 -4.71", "Pt -4.13 5.57 -2.58", "Pt -6.89 0.80 -2.58", "Pt 2.80 3.25 -2.58", "Pt 4.13 5.57 -2.58", "Pt -8.28 -1.63 -2.53"]}, "run_times": ["the ground state of a slab in VASP, in PBEsol and then RPBE and then r²SCAN (77 atoms): 1,586 s on 16 vCPUs (AMD EPYC).", "a core hole of a slab in VASP, in PBEsol and then RPBE and then r²SCAN, 6 runs (77 atoms): 1,971 to 2,960 s each on 16 vCPUs (AMD EPYC, Intel Xeon)."]}